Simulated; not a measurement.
{"formula": "Cu2Mg3(PO4)3", "space_group": "C2/c", "property": "band gap", "method": {"name": "HSE06, without phonons or spin–orbit coupling", "program": "dft", "known_error": "In our tests on nine magnetic oxides of copper, HSE06's gap was always wider than the measured one, by 1.4 eV on average."}, "notes": ["Coordinates of k are in the reciprocal axes of the conventional cell.", "The remaining notes are on the crystal's structure and ground state.", "r²SCAN can choose the wrong magnetic order, or give one to a crystal that really has none."], "caution": "The crystal's structure or ground state is in some doubt; see the notes after the results.", "values": {"band_gap_eV": 2.39, "gap_type": "indirect, but nearly direct", "valence_top_at": "zone-boundary point k = (0, 1, 0)", "conduction_bottom_at": "zone-boundary point k = (0.5, 0.5, 0)", "least_direct_gap_eV": 2.4, "least_direct_gap_at": "zone-boundary point k = (0.5, 0.5, 0)", "sizes_of_the_largest_moments_within_atomic_spheres_μB": {"Cu": 0.75}}, "structure": {"cell": {"a": 11.683, "b": 12.617, "c": 6.456, "beta": 114.07}, "sites": [["Cu", "4a", 0, 0, 0], ["Cu", "4e", 0, 0.4977, 0.25], ["Mg", "4e", 0, 0.7412, 0.25], ["Mg", "8f", 0.2129, 0.1578, 0.6204], ["P", "4e", 0, 0.2934, 0.25], ["P", "8f", 0.2327, 0.1151, 0.1236], ["O", "8f", 0.0374, 0.2271, 0.4652], ["O", "8f", 0.1027, 0.3753, 0.2601], ["O", "8f", 0.1248, 0.3934, 0.8235], ["O", "8f", 0.163, 0.1672, 0.8906], ["O", "8f", 0.1758, 0.0028, 0.1137], ["O", "8f", 0.2201, 0.1816, 0.3105]], "relaxed_in": "r²SCAN", "starting_structure": "a guess, made by putting other elements into another crystal's structure, and relaxing or resizing it with learned potentials"}, "ground_state": {"method": "r²SCAN", "program": "dft", "energy_above_hull_meV_per_atom": 0, "band_gap_eV": 0.35, "magnetic_order": "antiferromagnetic", "kind_of_order_is_decided_in_this_method": false}, "notes_on_the_results": {"notes": ["The remaining notes are on the crystal's structure and ground state.", "Learned potentials relaxed some other structures of this formula and put them higher, and DFT didn't calculate them, so one may still be lower.", "The magnetic order is undecided, since the lowest states are too close to rank with confidence."]}, "run_times": {"this_property": ["HSE06 single point with band energies (40 atoms, 18 k-points, bands at 6 k-points, spin-polarised): 2.3 min on 16 vCPUs (AMD EPYC)."]}}